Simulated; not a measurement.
{"series": "Loss of OH from Zr(OH)Z3 as a radical, in the gas", "what_changes": "the ligand Z, which stays", "about": "These values are gathered from the members' own records, and the series may have further members that aren't given here. A pair of members is compared in the methods that have both. The methods disagree on it if two put it in opposite orders, each by more than any stated margin, and it's otherwise too close to tell if one is within that margin. Signs are counted likewise. A percentage is null where the mean size is within the margin. Agreement between methods doesn't show that they're right.", "quantities": [{"quantity": "the reaction's enthalpy at 298 K, in kJ/mol", "methods_and_checks": ["Single points, in Gaussian bases, on PBE0-D3(BJ) structures, with shared vibrational and spin–orbit terms. CCSD(T) is in a triple-zeta basis, with MP2's correction to quadruple zeta. A member may never have been made. The check that follows covers only the members that are marked as within it. On 30 measured transition metals' bond enthalpies (nearly all to F, Cl or methyl, and none of them to Zr or Hf), ωB97M-V is off by a mean of 18 kJ/mol (4.8%), and passes the marks that were set beforehand."], "members": [{"member": "ZrF3(OH) (Z = F)", "ωB97M-V": 538.8, "PBE0-D3(BJ)": 524.6, "r²SCAN-D4": 526.7, "ωB97M(2)": 538.8, "CCSD(T)": 540.1}, {"member": "Zr(NMe2)3(OH) (Z = NMe2, dimethylamido)", "ωB97M-V": 534.5, "PBE0-D3(BJ)": 512.4, "r²SCAN-D4": 513.5, "ωB97M(2)": 532.6, "CCSD(T)": 528.6}, {"member": "Zr(OH)4 (Z = OH, hydroxo)", "ωB97M-V": 519.2, "PBE0-D3(BJ)": 504.3, "r²SCAN-D4": 506.3, "ωB97M(2)": 517.5, "CCSD(T)": 517.1}, {"member": "Zr(OH)(OMe)3 (Z = OMe, methoxo)", "ωB97M-V": 519.5, "PBE0-D3(BJ)": 502.3, "r²SCAN-D4": 502.5, "ωB97M(2)": 517.1, "CCSD(T)": 516.6}], "agreement": {"margin": 4.0, "all methods": {"on_each_member's_sign": {"agree": 4, "disagree": 0}, "on_each_pair's_order": {"agree": 5, "disagree": 0, "too_close_to_tell": 1}}, "PBE0-D3(BJ) against ωB97M-V": {"on_each_member's_sign": {"agree": 4, "disagree": 0}, "on_each_pair's_order": {"agree": 5, "disagree": 0, "too_close_to_tell": 1}, "mean_difference": -17.1, "mean_absolute_difference_as_percent_of_the_mean_size": 3.2, "mean_absolute_difference_in_changes_between_members_as_percent_of_their_mean_size": 35.2}, "r²SCAN-D4 against ωB97M-V": {"on_each_member's_sign": {"agree": 4, "disagree": 0}, "on_each_pair's_order": {"agree": 5, "disagree": 0, "too_close_to_tell": 1}, "mean_difference": -15.7, "mean_absolute_difference_as_percent_of_the_mean_size": 3.0, "mean_absolute_difference_in_changes_between_members_as_percent_of_their_mean_size": 41.7}, "ωB97M(2) against ωB97M-V": {"on_each_member's_sign": {"agree": 4, "disagree": 0}, "on_each_pair's_order": {"agree": 5, "disagree": 0, "too_close_to_tell": 1}, "mean_difference": -1.5, "mean_absolute_difference_as_percent_of_the_mean_size": 0.3, "mean_absolute_difference_in_changes_between_members_as_percent_of_their_mean_size": 10.0}, "CCSD(T) against ωB97M-V": {"on_each_member's_sign": {"agree": 4, "disagree": 0}, "on_each_pair's_order": {"agree": 5, "disagree": 0, "too_close_to_tell": 1}, "mean_difference": -2.4, "mean_absolute_difference_as_percent_of_the_mean_size": 0.6, "mean_absolute_difference_in_changes_between_members_as_percent_of_their_mean_size": 30.4}}}, {"quantity": "the length of the bond that breaks, in Å", "methods_and_checks": ["Relaxed in PBE0-D3(BJ), in the DFT code. On 33 measured gas-phase bond lengths, PBE0-D3(BJ) is off by a mean of 0.009 Å (0.5%), and passes the marks that were set beforehand."], "members": [{"member": "ZrF3(OH) (Z = F)", "PBE0-D3(BJ)": 1.897}, {"member": "Zr(NMe2)3(OH) (Z = NMe2, dimethylamido)", "PBE0-D3(BJ)": 1.956}, {"member": "Zr(OH)4 (Z = OH, hydroxo)", "PBE0-D3(BJ)": 1.932}, {"member": "Zr(OH)(OMe)3 (Z = OMe, methoxo)", "PBE0-D3(BJ)": 1.933}]}]}